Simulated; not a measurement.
{"formula": "YIrSn", "space_group": "Pnma", "property": "phonon spectrum", "method": {"name": "harmonic phonons by finite displacements in r²SCAN", "program": "The DFT code for the forces and phonopy 4.13 for the interpolation, with our own scripts for the force constants and sums", "known_error": "In our tests on crystals that r²SCAN makes metals without moments, the entropy at 298 K was typically 2% from the measured one and at worst 13% too low (13 crystals), the highest optical frequency at Γ, without any longitudinal shift, typically 4% and at worst 14% (14), and the zone's boundary wasn't tested."}, "notes": ["The force constants are from frozen waves at 9 distinct wavevectors, on a superlattice that is at least 16 Å across.", "The electrons are smeared by 0.15 eV, which weakens any anomaly that comes from the Fermi surface.", "The sums over the modes are given whether or not the crystal survives to each temperature, and leave out anharmonicity, thermal expansion and the electrons' part.", "The k-points can move a metal's low modes far: in our tests a denser mesh raised one by half in one metal, and made a large imaginary one real in another.", "An instability that the Fermi surface causes between the calculated wavevectors could be missed, as could a weak one to a uniform strain.", "The Debye temperature is that of a Debye spectrum with the same mean frequency, and can lie far from the usual one, which rests on the sound waves.", "The dispersion's lines are in the reciprocal axes of the conventional cell, and run from Γ up to the wave that doubles the primitive cell. A point with * is interpolated, which is least sure for the lowest branches, and can make a real mode imaginary.", "Wavevectors q are in the reciprocal axes of the conventional cell.", "The values leave out spin–orbit coupling."], "structure": {"cell": {"a": 6.998, "b": 4.549, "c": 7.995}, "sites": [["Y", "4c", 0.0204, 0.25, 0.1888], ["Ir", "4c", 0.2705, 0.25, 0.8973], ["Sn", "4c", 0.1654, 0.25, 0.5739]], "relaxed_in": "r²SCAN", "starting_structure": "a calculated one from the Materials Project"}, "values": {"has_imaginary_modes": false, "highest_frequency_cm-1": 198, "optical_frequencies_at_gamma_cm-1": [51, 55, 71, 73, 77, 77, 97, 105, 107, 108, 115, 116, 118, 119, 120, 122, 132, 132, 136, 137, 148, 158, 163, 169, 174, 175, 176, 178, 178, 184, 187, 191, 196], "frequencies_at_zone_boundary_cm-1": {"q = (0, 0, 1/2)": [28, 28, 46, 46, 76, 76, 84, 84, 85, 85, 97, 97, 105, 105, 116, 116, 117, 117, 129, 129, 132, 132, 144, 144, 160, 160, 166, 166, 170, 170, 183, 183, 187, 187, 195, 195], "q = (1/2, 0, 0)": [33, 33, 46, 46, 67, 67, 71, 71, 82, 82, 105, 105, 112, 112, 119, 119, 122, 122, 128, 128, 132, 132, 141, 141, 160, 160, 172, 172, 174, 174, 182, 182, 184, 184, 191, 191], "q = (1/2, 0, 1/2)": [50, 50, 58, 58, 63, 63, 69, 69, 85, 85, 95, 95, 113, 113, 119, 119, 125, 125, 129, 129, 133, 133, 146, 146, 149, 149, 162, 162, 176, 176, 180, 180, 188, 188, 192, 192], "q = (0, 1/2, 0)": [58, 58, 62, 62, 77, 77, 82, 82, 99, 99, 102, 102, 109, 109, 115, 115, 119, 119, 120, 120, 134, 134, 147, 147, 154, 154, 154, 154, 173, 173, 192, 192, 192, 192, 196, 196], "q = (1/2, 1/2, 1/2)": [61, 61, 61, 61, 74, 74, 74, 74, 98, 98, 98, 98, 113, 113, 113, 113, 125, 125, 125, 125, 132, 132, 132, 132, 164, 164, 164, 164, 180, 180, 180, 180, 191, 191, 191, 191], "q = (0, 1/2, 1/2)": [62, 62, 66, 66, 75, 75, 78, 78, 100, 100, 101, 101, 108, 108, 114, 114, 120, 120, 123, 123, 136, 136, 144, 144, 155, 155, 159, 159, 177, 177, 183, 183, 193, 193, 196, 196], "q = (1/2, 1/2, 0)": [64, 64, 64, 64, 75, 75, 75, 75, 93, 93, 93, 93, 115, 115, 115, 115, 124, 124, 124, 124, 131, 131, 131, 131, 157, 157, 157, 157, 182, 182, 182, 182, 195, 195, 195, 195]}, "dispersion_cm-1": {"(ζ, 0, 0)": {"ζ = 0": [0, 0, 0, 51, 55, 71, 73, 77, 77, 97, 105, 107, 108, 115, 117, 118, 119, 120, 122, 132, 132, 136, 137, 148, 158, 163, 169, 174, 175, 176, 178, 178, 184, 187, 191, 196], "ζ = 1/4*": [15, 23, 44, 48, 61, 66, 72, 72, 77, 95, 103, 105, 109, 116, 119, 119, 119, 122, 123, 127, 134, 139, 139, 143, 157, 162, 171, 172, 174, 175, 179, 183, 184, 186, 189, 195], "ζ = 1/2": [33, 33, 46, 46, 67, 67, 71, 71, 82, 82, 105, 105, 112, 112, 119, 119, 122, 122, 128, 128, 132, 132, 141, 141, 160, 160, 172, 172, 174, 174, 182, 182, 184, 184, 191, 191]}, "(0, ζ, 0)": {"ζ = 0": [0, 0, 0, 51, 55, 71, 73, 77, 77, 97, 105, 107, 108, 115, 117, 118, 119, 120, 122, 132, 132, 136, 137, 148, 158, 163, 169, 174, 175, 176, 178, 178, 184, 187, 191, 196], "ζ = 1/4*": [33, 41, 56, 59, 64, 75, 78, 83, 88, 98, 101, 102, 108, 109, 113, 114, 115, 119, 124, 130, 134, 136, 140, 148, 154, 155, 157, 162, 173, 183, 185, 187, 189, 192, 194, 195], "ζ = 1/2": [58, 58, 62, 62, 77, 77, 82, 82, 99, 99, 102, 102, 109, 109, 115, 115, 119, 119, 120, 120, 134, 134, 147, 147, 154, 154, 154, 154, 173, 173, 192, 192, 192, 192, 196, 196]}, "(0, 0, ζ)": {"ζ = 0": [0, 0, 0, 51, 55, 71, 73, 77, 77, 97, 105, 107, 108, 115, 117, 118, 119, 120, 122, 132, 132, 136, 137, 148, 158, 163, 169, 174, 175, 176, 178, 178, 184, 187, 191, 196], "ζ = 1/4*": [14, 24, 38, 48, 63, 68, 75, 77, 84, 96, 102, 105, 108, 109, 116, 117, 118, 123, 125, 126, 134, 135, 135, 150, 154, 163, 168, 169, 173, 173, 180, 181, 186, 187, 192, 197], "ζ = 1/2": [28, 28, 46, 46, 76, 76, 84, 84, 85, 85, 97, 97, 105, 105, 116, 116, 117, 117, 129, 129, 132, 132, 144, 144, 160, 160, 166, 166, 170, 170, 183, 183, 187, 187, 195, 195]}}, "density_of_states": {"bin_width_cm-1": 10, "percent_of_modes": [0, 0, 1, 1, 3, 5, 4, 7, 4, 6, 8, 8, 9, 8, 3, 6, 5, 6, 9, 8]}, "mean_frequency_cm-1": 125, "mean_frequency_by_element_cm-1": {"Y": 133, "Ir": 100, "Sn": 142}, "debye_temperature_of_the_mean_frequency_K": 240, "widest_gap_cm-1": 0, "zero_point_energy_meV_per_atom": 23.2, "vibrational_free_energy_meV_per_atom": {"50 K": 22, "100 K": 17, "200 K": -8, "298 K": -44, "600 K": -199, "1000 K": -464}, "vibrational_entropy_J_per_K_mol_atoms": {"50 K": 5.4, "100 K": 15.7, "200 K": 30.5, "298 K": 40.0, "600 K": 57.1, "1000 K": 69.8}, "isochoric_heat_capacity_J_per_K_mol_atoms": {"50 K": 10.3, "100 K": 18.9, "200 K": 23.2, "298 K": 24.1, "600 K": 24.7, "1000 K": 24.9}, "isochoric_specific_heat_at_298_K_J_per_g_K": 0.181, "mean_on_site_force_constant_N_per_m": {"Y": 99, "Ir": 129, "Sn": 158}, "rms_displacement_along_one_axis_at_298_K_Å": {"Y": 0.086, "Ir": 0.083, "Sn": 0.081}, "rms_displacement_along_one_axis_at_0_K_Å": {"Y": 0.04, "Ir": 0.032, "Sn": 0.035}, "rms_displacement_by_axis_at_298_K_Å": {"Y": {"a": 0.085, "b": 0.089, "c": 0.085}, "Ir": {"a": 0.089, "b": 0.077, "c": 0.081}, "Sn": {"a": 0.09, "b": 0.075, "c": 0.077}}}, "ground_state": {"method": "r²SCAN", "program": "dft", "energy_above_hull_meV_per_atom": 0, "magnetic_order": "none"}, "notes_on_the_results": {"notes": ["The zone's boundary is listed only where a wave doubles the cell. The softest mode there has 54% of its kinetic energy on Ir, 27% on Sn and 19% on Y, and moves the atoms mostly along a. Ir moves furthest.", "The spectrum has no gap wider than 6 cm⁻¹."]}, "run_times": {"this_property": ["r²SCAN single point, 69 runs: from 18 s (12 atoms, 432 k-points) to 6.1 min (48 atoms, 108 k-points) on 16 vCPUs (AMD EPYC), summing to 2.4 h.", "phonopy, phonon spectrum and thermal properties from given force constants (12 atoms): 1 s on 4 vCPUs (AMD EPYC).", "phonopy, phonon density of states from given force constants (12 atoms): 2 s on 4 vCPUs (AMD EPYC).", "phonopy, phonon dispersion from given force constants (12 atoms): 1 s on 4 vCPUs (AMD EPYC).", "Together these used 38 vCPU-hours."]}}